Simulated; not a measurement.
{"property": "hyperfine couplings of a paramagnetic defect, as ESR and ENDOR would see them", "host": "Hf₀.₅Zr₀.₅O₂ in hafnia's polar orthorhombic form, with Hf and Zr in alternate (001) planes", "formula": "HfZrO4", "defect": "Y on a site of Zr next to a vacancy of O", "symbol": "Y_Zr–v_O", "charge": 0, "spin_S": "1/2", "lies_on": "site 1 of O's 4 kinds (1 Hf and 2 Zr at a mean 2.11 Å in the crystal)", "method": "Every coupling is calculated by DFT, and not measured, in the plane-wave PAW program VASP 6.6.1 (a patched build), with the tensors as in Szász, Hornos, Marsman and Gali (Phys. Rev. B 88, 075202). Each is under its method's name: the screened hybrid HSE06; DD-PBE0, an unscreened hybrid with a share of 1/ε∞ = 0.205 of exact exchange (with ε∞ from r²SCAN in our DFT code); the meta-GGA r²SCAN; or the GGA PBEsol. With less exact exchange a trapped carrier tends to spread further. The cell has 144 sites, on r²SCAN's lattice from our DFT code, with the Γ point alone, a cutoff of 400 eV and the PAW files Hf_sv, O, Y_sv and Zr_sv_GW. The starting structure and the spin came from an earlier search over sites, shapes and spins, in r²SCAN and HSE06 in our DFT code. HSE06 relaxed it at that spin, aiming at forces under 0.05 eV/Å. Each method was then made self-consistent at that one structure and spin, from HSE06's orbitals. The contact term includes VASP's perturbative term for the core's polarisation at O, which VASP finds with a GGA's potential in every method. It leaves out the frozen core's polarisation at Hf, Y and Zr. No quadrupole coupling is given for Hf, as the field gradient there depends too much on the PAW file or on spin–orbit coupling. The calculation is scalar-relativistic, with no spin–orbit coupling, and so has no g shift and no orbital term. It has no vibrations either. Nuclear spins, moments and abundances are from EasySpin's table, after Stone (IAEA INDC(NDS)-0658 and 0650).", "lab_check": "For nuclei other than transition-metal guests' own, the method passed its check against 73 measured couplings of 45 centres: HSE06's median error in a coupling's size was 7%, with 65 within 30%. DD-PBE0's was 7%, r²SCAN's 10% and PBEsol's 19%. HSE06's median error in 16 measured quadrupole couplings' sizes was 8%, and 58 of 71 centres had the point group of their source's model. Signs weren't checked, and many of the measured values were read from abstracts or from others' tables. Another 8 measured centres have no finished calculation.", "known_error": "In tests in HSE06 on a few centres, the largest coupling of the atom with the most spin changed by up to 7% in a cell twice as large (5 centres, in SiC, AlN, Si₃N₄ and HfO₂), by up to 3% with a higher cutoff and finer grids (9 centres), and by under 1% when relaxed further (10). In the first two of those tests, weaker couplings changed by up to 11% and 6%. All of those were at the Γ point. For five more centres in smaller cells of InGaZnO₄, In₂O₃ and ZnO, three of them at a mean-value point, the higher cutoff and finer grids changed none by over 4%. In narrower gaps the spin reaches further, and the errors are larger: for Se⁺ in Si, in PBEsol, 512 sites on a mesh changed the nearest Si's coupling by about 20%, and a weaker one by over a factor of two. Each PAW file was tested on a few small radicals or free ions, against all-electron X2C in PySCF in the same functional, with the coupling's operator by our own code. Each isotope below has VASP's error in a for the worst test with s-like spin, and for the worst with pure p or d spin, whose a comes from polarisation alone, where there was such a test. Those errors are percentages of the all-electron HSE06 value, and a positive one lies on the side away from zero. With p or d spin, much of r²SCAN's and PBEsol's difference from HSE06 in a is this error in the core's treatment, so b and the atoms' spins compare the functionals more fairly. The field gradients weren't tested in that way. Quadrupole couplings of B, Zn, Ga, Ge and In may be somewhat off. Searching 61 defects again, with three times the random moves, found a lower state at 7 of their 183 stable charges (4%).", "definitions": "Couplings are for H = S·A·I, with the state's whole spin S, and include the sign of the isotope's magnetic moment. The isotropic part a is the contact term. The axial part b is half of the dipolar principal value of largest size, so an axial tensor has a + 2b along its axis and a − b across it. At g = 2, 28.0 MHz splits a line by 1 mT. Vzz is the electric field gradient's principal value of largest size, and η is |Vxx − Vyy|/|Vzz|. In the methods other than HSE06, b and Vzz are from the principal values whose axes lie nearest to HSE06's. An atom's spin is the net spin, in electrons, of all the space that is nearer to it than to any other atom, so a vacancy's is shared among its neighbours. The parts by angular momentum are those within its PAW sphere, which misses much of a diffuse orbital and can take in some of a neighbour's. Places are in Å from the defect's middle. They and the axes are in the Cartesian frame of the primitive cell below. A small v is a vacancy.", "notes": ["A small a of Zr is rough, and wasn't used in finding the point group. The couplings were calculated with VASP's fine grid doubled. "], "structure_in_HSE06": {"in_words": "One Y lies on a 7-fold site of Zr, with 7 O at 2.20 to 3.00 Å. A 3-fold site of O is empty, 2.00 Å from the Y.", "atoms_as_element_x_y_z_spin": ["Y -0.40 0.84 0.38 0.20", "O 1.00 1.94 1.68 0.00", "Hf -0.13 -1.88 -2.29 0.23", "O -2.21 -0.21 -0.46 0.03", "O -1.07 -0.19 2.28 0.01", "Zr 2.27 -1.86 0.38 0.18", "O -1.55 2.28 -0.97 0.00", "O -1.71 2.25 1.66 0.01", "O 1.18 1.91 -0.97 0.02", "O 1.16 -3.06 -0.95 0.07", "O 2.96 -0.14 -0.41 0.04", "O 1.54 -0.74 2.04 0.04", "O -1.45 -2.83 -0.95 0.03", "O 1.60 -0.82 -2.91 0.04", "O -0.99 -0.15 -2.91 0.02"]}, "spin_on_all_atoms_by_element": {"HSE06": {"Hf": 0.26, "O": 0.35, "Y": 0.2, "Zr": 0.19}, "DD-PBE0": {"Hf": 0.26, "O": 0.35, "Y": 0.2, "Zr": 0.19}, "r²SCAN": {"Hf": 0.26, "O": 0.35, "Y": 0.2, "Zr": 0.19}, "PBEsol": {"Hf": 0.26, "O": 0.35, "Y": 0.19, "Zr": 0.2}}, "isotopes": {"⁸⁹Y": {"I": "1/2", "γ/2π_MHz/T": -2.095, "natural_abundance_percent": 100.0, "tests_on_radicals": {"with pure d spin": "none", "with s-like spin": {"all_electron_a_in_HSE06_MHz": -782, "VASP's_error_percent": {"HSE06": 3, "r²SCAN": 4, "PBEsol": 3}}, "VASP's_error_in_b_in_HSE06_percent": 8}}, "¹⁷⁷Hf": {"I": "7/2", "γ/2π_MHz/T": 1.728, "Q_barn": 3.37, "natural_abundance_percent": 18.6, "tests_on_radicals": {"with pure d spin": "none", "with s-like spin": {"all_electron_a_in_HSE06_MHz": 511, "VASP's_error_percent": {"HSE06": 10, "r²SCAN": 10, "PBEsol": 12}}, "VASP's_error_in_b_in_HSE06_percent": -7}}, "⁹¹Zr": {"I": "5/2", "γ/2π_MHz/T": -3.975, "Q_barn": -0.176, "natural_abundance_percent": 11.22, "tests_on_radicals": {"with pure d spin": {"all_electron_a_in_HSE06_MHz": 241, "VASP's_error_percent": {"HSE06": 16, "r²SCAN": 58}}, "with s-like spin": {"all_electron_a_in_HSE06_MHz": -255, "VASP's_error_percent": {"HSE06": -12, "r²SCAN": -9, "PBEsol": -10}}, "VASP's_error_in_b_in_HSE06_percent": 0}}, "¹⁷O": {"I": "5/2", "γ/2π_MHz/T": -5.774, "Q_barn": -0.0256, "natural_abundance_percent": 0.038, "tests_on_radicals": {"with s-like spin": {"all_electron_a_in_HSE06_MHz": -275, "VASP's_error_percent": {"HSE06": 3, "r²SCAN": 15, "PBEsol": 6}}, "with pure p spin": {"all_electron_a_in_HSE06_MHz": -58.8, "VASP's_error_percent": {"HSE06": 5, "r²SCAN": 69, "PBEsol": 19}}, "VASP's_error_in_b_in_HSE06_percent": 2}}}, "about_the_shells": "No symmetry was imposed on the runs. The approximate point group has those of the crystal's operations that keep the nearby atoms within 0.07 Å (0.2 Å in a flexible network, if its bonds match), and the main spins and their couplings within 15%, in HSE06 or on a mesh if one was run. Spins and tensors are averaged over it, since the supercell and its k-point often have less symmetry than the defect. Where they split like nuclei by more than that, the group found is too low. A shell is the nuclei of one element that lie about as far from the defect's middle and whose principal values match within about 5% of the largest, by symmetry or by chance. Its values are their mean, and its place, neighbours and axis are those of one of them. Only the defect's own atoms, those with the most spin and the most strongly coupled are given, and none that lies nearly as close to the defect's image in the next cell. The values are for one frozen structure, whose spin can be gathered on fewer atoms than ESR finds. A real centre that hops or tunnels between like distortions shows their average, and one on another of the host's sites may differ.", "approximate_point_group": "C1", "shells": [{"nucleus": "⁸⁹Y", "count": 1, "role": "the defect's own", "place_Å": "-0.40 0.84 0.38", "from_the_nearest_atom_with_the_most_spin_Å": 3.82, "neighbours": "7 O at 2.20 to 3.00 Å", "spin_on_each_atom": {"HSE06": 0.2, "DD-PBE0": 0.199, "r²SCAN": 0.197, "PBEsol": 0.192}, "spin_in_its_sphere_in_HSE06": {"s": 0.014, "p": 0.043, "d": 0.057, "f": 0.003}, "isotropic_a_MHz": {"HSE06": -71.1, "DD-PBE0": -71.1, "r²SCAN": -75.0, "PBEsol": -70.2}, "axial_b_MHz": {"HSE06": -6.1, "DD-PBE0": -6.14, "r²SCAN": -6.8, "PBEsol": -5.84}, "principal_values_in_HSE06_MHz": [-83.3, -65.3, -64.8], "axis_of_b_in_HSE06": "-0.45 0.80 0.40"}, {"nucleus": "¹⁷⁷Hf", "count": 1, "role": "the one with the most spin in HSE06", "place_Å": "-0.13 -1.88 -2.29", "neighbours": "6 O at 2.03 to 2.20 Å", "spin_on_each_atom": {"HSE06": 0.234, "DD-PBE0": 0.232, "r²SCAN": 0.236, "PBEsol": 0.224}, "spin_in_its_sphere_in_HSE06": {"s": 0.004, "p": 0.006, "d": 0.096}, "isotropic_a_MHz": {"HSE06": 134, "DD-PBE0": 134, "r²SCAN": 139, "PBEsol": 138}, "axial_b_MHz": {"HSE06": 10.3, "DD-PBE0": 10.4, "r²SCAN": 9.81, "PBEsol": 10.3}, "principal_values_in_HSE06_MHz": [154, 124, 123], "axis_of_b_in_HSE06": "0.10 0.68 0.73"}, {"nucleus": "⁹¹Zr", "count": 1, "place_Å": "2.27 -1.86 0.38", "from_the_nearest_atom_with_the_most_spin_Å": 3.59, "neighbours": "6 O at 2.01 to 2.25 Å", "spin_on_each_atom": {"HSE06": 0.182, "DD-PBE0": 0.181, "r²SCAN": 0.179, "PBEsol": 0.177}, "spin_in_its_sphere_in_HSE06": {"s": 0.013, "p": 0.006, "d": 0.06, "f": 0.001}, "isotropic_a_MHz": {"HSE06": -40.1, "DD-PBE0": -37.7, "r²SCAN": -38.1, "PBEsol": -38.7}, "axial_b_MHz": {"HSE06": -10.5, "DD-PBE0": -10.5, "r²SCAN": -10.3, "PBEsol": -10.6}, "principal_values_in_HSE06_MHz": [-61.1, -31.2, -28.0], "axis_of_b_in_HSE06": "0.78 -0.53 0.33", "quadrupole_coupling_eQVzz/h_MHz": {"HSE06": -36.4, "DD-PBE0": -36.2, "r²SCAN": -36.3, "PBEsol": -35.3}, "η_in_HSE06": 0.47}, {"nucleus": "¹⁷O", "count": 1, "place_Å": "1.16 -3.06 -0.95", "from_the_nearest_atom_with_the_most_spin_Å": 2.2, "neighbours": "2 Zr at 2.10 to 2.36 Å and 2 Hf at 2.17 to 2.20 Å", "spin_on_each_atom": {"HSE06": 0.073, "DD-PBE0": 0.073, "r²SCAN": 0.072, "PBEsol": 0.069}, "spin_in_its_sphere_in_HSE06": {"s": 0.001, "p": 0.018}, "isotropic_a_MHz": {"HSE06": -13.0, "DD-PBE0": -12.7, "r²SCAN": -15.8, "PBEsol": -10.3}, "core's_part_of_a_in_HSE06_MHz": 3.04, "axial_b_MHz": {"HSE06": -4.71, "DD-PBE0": -4.72, "r²SCAN": -5.06, "PBEsol": -4.37}, "principal_values_in_HSE06_MHz": [-22.4, -8.38, -8.19], "axis_of_b_in_HSE06": "-0.55 0.78 0.29", "quadrupole_coupling_eQVzz/h_MHz": {"HSE06": -0.85, "DD-PBE0": -0.87, "r²SCAN": -0.94, "PBEsol": -0.86}, "η_in_HSE06": 0.92}, {"nucleus": "¹⁷⁷Hf", "count": 1, "place_Å": "2.53 -4.18 -2.19", "from_the_nearest_atom_with_the_most_spin_Å": 3.52, "neighbours": "7 O at 2.04 to 2.27 Å", "spin_on_each_atom": {"HSE06": 0.005, "DD-PBE0": 0.005, "r²SCAN": 0.006, "PBEsol": 0.007}, "spin_in_its_sphere_in_HSE06": {"d": 0.004}, "isotropic_a_MHz": {"HSE06": 18.8, "DD-PBE0": 19.2, "r²SCAN": 18.8, "PBEsol": 21.1}, "axial_b_MHz": {"HSE06": 0.6, "DD-PBE0": 0.61, "r²SCAN": 0.61, "PBEsol": 0.63}, "principal_values_in_HSE06_MHz": [20.0, 18.5, 17.9], "axis_of_b_in_HSE06": "0.80 -0.48 -0.36"}, {"nucleus": "¹⁷O", "count": 1, "place_Å": "1.54 -0.74 2.04", "from_the_nearest_atom_with_the_most_spin_Å": 4.78, "neighbours": "2 Hf at 2.08 to 2.16 Å, 1 Zr at 2.13 Å and 1 Y at 3.00 Å", "spin_on_each_atom": {"HSE06": 0.042, "DD-PBE0": 0.042, "r²SCAN": 0.041, "PBEsol": 0.042}, "spin_in_its_sphere_in_HSE06": {"s": 0.001, "p": 0.014}, "isotropic_a_MHz": {"HSE06": -8.25, "DD-PBE0": -8.07, "r²SCAN": -10.1, "PBEsol": -6.58}, "core's_part_of_a_in_HSE06_MHz": 2.44, "axial_b_MHz": {"HSE06": -3.4, "DD-PBE0": -3.43, "r²SCAN": -3.68, "PBEsol": -3.16}, "principal_values_in_HSE06_MHz": [-15.0, -4.87, -4.84], "axis_of_b_in_HSE06": "0.75 -0.21 0.62", "quadrupole_coupling_eQVzz/h_MHz": {"HSE06": 1.29, "DD-PBE0": 1.26, "r²SCAN": 1.19, "PBEsol": 1.09}, "η_in_HSE06": 0.88}, {"nucleus": "¹⁷O", "count": 1, "place_Å": "3.57 -2.84 1.63", "from_the_nearest_atom_with_the_most_spin_Å": 5.48, "neighbours": "2 Zr at 2.06 to 2.28 Å and 2 Hf at 2.13 to 2.25 Å", "spin_on_each_atom": {"HSE06": 0.01, "DD-PBE0": 0.01, "r²SCAN": 0.011, "PBEsol": 0.011}, "spin_in_its_sphere_in_HSE06": {"s": 0.001, "p": 0.007}, "isotropic_a_MHz": {"HSE06": -9.77, "DD-PBE0": -9.73, "r²SCAN": -10.2, "PBEsol": -9.61}, "core's_part_of_a_in_HSE06_MHz": 1.08, "axial_b_MHz": {"HSE06": -1.64, "DD-PBE0": -1.67, "r²SCAN": -1.79, "PBEsol": -1.71}, "principal_values_in_HSE06_MHz": [-13.1, -8.14, -8.11], "axis_of_b_in_HSE06": "0.43 -0.53 0.73", "quadrupole_coupling_eQVzz/h_MHz": {"HSE06": -1.12, "DD-PBE0": -1.11, "r²SCAN": -1.13, "PBEsol": -1.06}, "η_in_HSE06": 0.25}, {"nucleus": "¹⁷O", "count": 1, "place_Å": "1.60 -0.82 -2.91", "from_the_nearest_atom_with_the_most_spin_Å": 2.13, "neighbours": "2 Hf at 2.04 to 2.13 Å and 1 Zr at 2.17 Å", "spin_on_each_atom": {"HSE06": 0.035, "DD-PBE0": 0.035, "r²SCAN": 0.034, "PBEsol": 0.034}, "spin_in_its_sphere_in_HSE06": {"s": 0.001, "p": 0.007}, "isotropic_a_MHz": {"HSE06": -7.9, "DD-PBE0": -7.87, "r²SCAN": -9.22, "PBEsol": -7.3}, "core's_part_of_a_in_HSE06_MHz": 1.04, "axial_b_MHz": {"HSE06": -1.84, "DD-PBE0": -1.85, "r²SCAN": -2.14, "PBEsol": -1.65}, "principal_values_in_HSE06_MHz": [-11.6, -6.14, -5.99], "axis_of_b_in_HSE06": "-0.24 0.33 0.91", "quadrupole_coupling_eQVzz/h_MHz": {"HSE06": 2.29, "DD-PBE0": 2.25, "r²SCAN": 2.15, "PBEsol": 2.01}, "η_in_HSE06": 0.61}], "agreement_between_methods": {"about": "Each is against HSE06. The overlap is 1 − Σ|s − s′|/Σ(|s| + |s′|) over all atoms, and is 1 where their spins are the same. The counts and the mean are over the shells above that have a principal value of 5 MHz or more in HSE06, and the mean is of the changes' sizes, in the principal value whose axis lies nearest to that of HSE06's largest. DD-PBE0 has nearly HSE06's share of exact exchange in this host, so their agreement is little test.", "DD-PBE0": {"overlap_of_the_atoms'_spins": 1.0, "shells_with_the_same_sign_of_a": "8 of 8", "same_strongest_shell": true, "mean_change_in_the_largest_principal_value_percent": 1}, "r²SCAN": {"overlap_of_the_atoms'_spins": 0.99, "shells_with_the_same_sign_of_a": "8 of 8", "same_strongest_shell": true, "mean_change_in_the_largest_principal_value_percent": 8}, "PBEsol": {"overlap_of_the_atoms'_spins": 0.97, "shells_with_the_same_sign_of_a": "8 of 8", "same_strongest_shell": true, "mean_change_in_the_largest_principal_value_percent": 7}}, "host_crystal": {"space_group": "Pc", "primitive_cell_Å": ["0.0000 5.0511 0.0000", "-0.0077 0.0000 5.0781", "5.2654 0.0000 -0.0080"], "supercell_matrix": [[-2, 1, -1], [1, -2, -1], [-1, -2, 1]], "nearest_image_Å": 12.5}, "run_times": ["a rough start in PBEsol or PBEsol+U, an HSE06 relaxation, and the couplings in HSE06 and then in the three other methods, in VASP (143 atoms): 14,353 s on 16 vCPUs (AMD EPYC)."]}